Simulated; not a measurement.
{"formula": "Zr4CuC2", "space_group": "Cmcm", "property": "relaxed structure and formation energy", "method": {"name": "r²SCAN", "program": "dft", "known_error": "On alloys and other crystals with few anions or none in our tests, it missed measured formation enthalpies by 0.05 eV per atom and volumes by 1.5% on average. Its competing phases and elements may have used any of our builds. Put on one zero, their energies agreed within 0.13 meV per atom in nine of ten, but about one magnetic run in fifty ended in another state."}, "notes": ["A learned potential took the relaxation's first steps, and DFT finished it. No distortion of lower symmetry was looked for, except any that an order of spins or orbitals brings, so the crystal may be unstable against one.", "The hull is built from a list of measured and predicted phases of these elements, in the same method. Most of those were relaxed by a learned potential and then loosely by DFT, which in a few left the potential's cell as it was.", "In our tests the cohesive energies of 22 transition metals missed by 0.4 eV per atom on average, and a compound carries its elements' errors in proportion.", "The states at the Fermi level are averaged over about 0.1 eV.", "A label such as Zr1 counts that element's sites, in the structure's order.", "The formation energy is relative to ω-Zr (lower in r²SCAN than its usual form), fcc Cu and graphite.", "Our list of phases has no other structure of this formula, so none was compared."], "structure": {"cell": {"a": 3.384, "b": 11.214, "c": 11.868}, "sites": [["Zr", "4a", 0, 0, 0], ["Zr", "4c", 0, 0.4337, 0.25], ["Zr", "8f", 0, 0.2645, 0.6091], ["Cu", "4c", 0, 0.1131, 0.25], ["C", "8f", 0, 0.3636, 0.0599]], "relaxed_in": "r²SCAN", "before_relaxation": {"source": "a calculated one from the Alexandria database", "space_group": "Cmcm", "cell": {"a": 3.396, "b": 11.249, "c": 11.912}, "sites": [["Zr", "4a", 0, 0, 0], ["Zr", "4c", 0, 0.4326, 0.25], ["Zr", "8f", 0, 0.2646, 0.6085], ["Cu", "4c", 0, 0.113, 0.25], ["C", "8f", 0, 0.3639, 0.0604]]}}, "values": {"formation_energy_eV_per_atom": -0.646, "energy_above_hull_meV_per_atom": 36, "cohesive_energy_eV_per_atom": 6.63, "band_gap_eV": 0.0, "states_at_fermi_level_per_eV_per_atom": 0.59, "unenhanced_sommerfeld_coefficient_mJ_per_K2_per_mol_of_atoms": 1.39, "density_g_per_cm3": 6.67, "volume_Å3_per_atom": 16.09, "magnetic_order": "none", "dimensions_of_bonding": 3, "is_polar": false, "nearest_neighbours_Å": {"Zr–C": 2.29, "Zr–Cu": 2.63}, "neighbours": {"Zr1": "4 C at 2.39 Å, 2 Cu at 3.23 Å and 12 Zr at 3.24 to 3.50 Å", "Zr2": "2 C at 2.39 Å (142° apart), 2 Cu at 2.63 Å and 10 Zr (4 at 3.26, 2 at 3.38 and 4 at 3.50 Å)", "Zr3": "3 C (1 at 2.29 and 2 at 2.30 Å), 2 Cu at 2.75 Å and 10 Zr at 3.11 to 3.39 Å", "Cu": "8 Zr (2 at 2.63, 4 at 2.75 and 2 at 3.23 Å)", "C": "6 Zr (1 at 2.29, 2 at 2.30 and 3 at 2.39 Å) [CZr₆ octahedron, angles 85 to 95°]"}, "shortest_distances_of_other_pairs_Å": {"Cu–Cu": 3.38}, "lowest_mixture_of_other_formulas": [{"formula": "Zr3C2", "space_group": "Fddd", "share_of_atoms": 0.58, "formation_energy_eV_per_atom": -0.885, "structure_is_from": "OQMD"}, {"formula": "Zr3CuC", "space_group": "Cmcm", "share_of_atoms": 0.268, "formation_energy_eV_per_atom": -0.523, "structure_is_from": "OQMD"}, {"formula": "Zr7Cu10", "space_group": "Cmce", "share_of_atoms": 0.152, "formation_energy_eV_per_atom": -0.183, "structure_is_from": "the Materials Project"}], "energy_above_that_mixture_meV_per_atom": 36}, "notes_on_the_results": {"notes": ["Through its 4 C, Zr1 shares edges with 4 Zr, and corners with 12 Zr (Zr–C–Zr 93 to 177°). Through its 2 C, Zr2 shares corners with 10 Zr (Zr–C–Zr 88 to 170°). Through its 3 C, Zr3 shares edges with 3 Zr, and corners with 9 Zr (Zr–C–Zr 88 to 177°). That count leaves out Cu.", "No lower state came from starting with parallel spins."]}, "run_times": {"relaxation_and_ground_state": ["The learned potential PET-MAD, first guess at the structure, which DFT may not use (14 atoms): 14 s on 4 vCPUs (AMD EPYC).", "r²SCAN single point, 2 runs (14 atoms): 18 s (225 k-points, light settings) and 25 s (48 k-points, spin-polarised) on 4 vCPUs (AMD EPYC).", "r²SCAN single point, 3 runs (14 atoms): from 14 s (225 k-points, spin-polarised, light settings) to 17 s (450 k-points) on 16 vCPUs (AMD EPYC), summing to 45 s.", "r²SCAN relaxation (14 atoms, 192 k-points, 5 steps): 14 s on 16 vCPUs (Intel Xeon).", "r²SCAN single point with band energies (14 atoms, 192 k-points, bands at 206 k-points): 24 s on 16 vCPUs (AMD EPYC).", "Together these used 26 vCPU-minutes."]}}